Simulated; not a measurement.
{"formula": "Ca3Ge4", "space_group": "P6_3/m", "property": "point defect", "of": {"defect": "Ga on Ge's site", "site": ["Ge", "6h", 0.3697, 0.0563, 0.25]}, "method": {"name": "HSE06 supercell at one k-point, with the atoms held where r²SCAN left them after a search in PBEsol, and corrected for its size", "program": "VASP 6.6.1, with our DFT code for the band gap and the permittivities, and pydefect 0.10.1 for the correction"}, "notes": ["Only the nearest neighbours are listed, so longer bonds may be left out."], "caution": "Some of these results are doubtful; see the notes after them.", "structure": {"cell": {"a": 8.711, "c": 15.166}, "sites": [["Ca", "2a", 0, 0, 0.25], ["Ca", "2b", 0, 0, 0], ["Ca", "2c", "1/3", "2/3", 0.25], ["Ca", "12i", 0.0914, 0.4252, 0.5997], ["Ge", "2d", "2/3", "1/3", 0.25], ["Ge", "4f", "1/3", "2/3", 0.0526], ["Ge", "6h", 0.3697, 0.0563, 0.25], ["Ge", "12i", 0.0897, 0.3462, 0.1049]], "relaxed_in": "r²SCAN", "starting_structure": "a calculated one from the Materials Project"}, "values": {"host_band_gap_eV": 0.7, "stable_charges": [0, -1], "transition_levels": [{"charges": "0/-1", "above_valence_band_eV": 0.35, "below_conduction_band_eV": 0.35}]}, "ground_state": {"method": "r²SCAN", "program": "our DFT code", "energy_above_hull_meV_per_atom": 13, "magnetic_order": "none"}, "notes_on_the_results": {"notes": ["Charges from +1 to −1 were calculated, in a supercell of 126 atoms whose images lie 15.1 Å apart. There, at one mean-value k-point, away from Γ, VASP relaxed eleven defect structures with PBEsol, and then, with r²SCAN, the best at each charge that the defect held. A relaxation stops, often at its first step in the second functional, once it is predicted to gain under 4 meV more in the first or 8 meV in the second, and that gain is counted. One that runs out of steps may have up to 50 meV left. The size correction (after Kumagai and Oba) uses a static permittivity of 26 to 30 by axis, from our DFT code's perturbation theory with r²SCAN. That functional gives this crystal a direct gap of only 0.53 eV, so the permittivity is a rough one, from a coarse k-mesh that avoids the points of high symmetry. Of three sites it is on the one that is lowest at a charge of −1, by 0.17 and 0.28 eV in PBEsol. Its other charges were started only there, and on another site its levels may differ. Of the four sites that Ge has, only three were calculated.", "VASP then ran HSE06 on three of the defect's structures and on the perfect cell, with the atoms held. Those are the states that were stable in r²SCAN or might become so, and the hybrid hasn't tested any other charge. The valence-band top is the perfect cell's highest level, moved by r²SCAN's step from its k-point to the true top, and the gap of 0.7 eV is HSE06's by our DFT code.", "A carrier is widely spread in the hybrid. In so small a cell its exchange with itself and the size correction then make its level too deep, so that isn't settled.", "A charge of +1 isn't counted, since its last carriers are probably the band's own, which only so small a cell holds near the defect.", "As the Fermi level rises through the gap, the defect's charge seems to go from +1 to 0, then −1. (+1/0) isn't settled, and came out 0.09 eV above the valence-band top and 0.61 eV below the conduction-band bottom. (0/−1) lies 0.35 eV above the valence-band top and 0.35 eV below the conduction-band bottom.", "Counting from the valence-band top, the study from r²SCAN's energies, in the same gap, has (0/−1) at 0.33 eV.", "At a charge of −1, it has 3 Ge at 2.46 to 2.50 Å and 1 Ca at 2.99 Å, where Ge had 3 Ge at 2.49 Å and 1 Ca at 3.01 Å. At a charge of 0, with one unpaired electron, it has 3 Ge at 2.45 to 2.49 Å and 1 Ca at 3.10 Å, where Ge had 3 Ge at 2.49 Å and 1 Ca at 3.01 Å. At a charge of +1, it has 3 Ge at 2.45 to 2.50 Å and 1 Ca at 3.18 Å, where Ge had 3 Ge at 2.49 Å and 1 Ca at 3.01 Å.", "At a charge of +1 a carrier has a wide orbital, which in so small a cell gains up to 0.04 eV too much by exchange with itself, so it may be bound that much less.", "The remaining notes are on the crystal's structure and ground state.", "Learned potentials relaxed some other structures of this formula and put them higher, and DFT didn't calculate them, so one may still be lower.", "In r²SCAN, a gap as narrow as this crystal's is often half the real one, or less."], "on_the_method": {"known_error": "Only two deep acceptors' levels were checked, which were 0.06 and 0.13 eV deeper than measured."}}, "run_times": {"this_property": ["Our DFT code, r²SCAN single point (42 atoms, 18 k-points): 36 s on 4 vCPUs (Intel Xeon).", "Our DFT code, HSE06 single point with band energies (42 atoms, 2×2×2 k-mesh, bands at 3 k-points): 6.2 min on 32 vCPUs (Intel Xeon).", "Our DFT code, r²SCAN single point with band energies (42 atoms, 32 k-points, bands at 4 k-points): 17 s on 16 vCPUs (AMD EPYC).", "Our DFT code, r²SCAN DFPT permittivity and Born charges with their ground state (42 atoms, 18 k-points): 22 min on 16 vCPUs (AMD EPYC).", "Our DFT code, r²SCAN DFPT Γ-point phonons with their ground state (42 atoms, 18 k-points): 5.1 h on 16 vCPUs (AMD EPYC).", "pydefect, finite-size charge corrections, 12 runs: 2 to 4 s each on 4 vCPUs, summing to 37 s.", "Its runs, timed or not, include those on the perfect crystal, and the semilocal search for the defect's structures."]}}